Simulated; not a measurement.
{"formula": "Sr2MgBiSb", "space_group": "Cmc2_1", "property": "second-order optical susceptibility", "method": {"name": "r²SCAN perturbation theory to third order, for the electrons at low frequency with the ions held, on the structure from r²SCAN+rVV10", "program": "The DFT code, with our own scripts for the figures over directions", "known_error": "In our tests on CdTe, ZnGeP₂, GaAs and ZnO, whose gaps in r²SCAN are under 1.5 eV, the largest entries were 1.2, 1.2, 1.35 and 3.2 times those measured with infrared light (ZnO's by Zu et al., arXiv:2304.14532), and a smaller entry was far rougher."}, "notes": ["The response has local fields but no excitons, and keeps r²SCAN's own gap, which is about 1.1 eV on its k-mesh, though a mesh can miss the band edges.", "d is half of χ⁽²⁾, in Voigt's notation with x, y and z along a, b and c. Symmetry, and Kleinman's at low frequency, gives the entries that aren't listed, and all change sign in the inverted crystal.", "A powder's d is Kurtz and Perry's root mean square over orientations, which ignores phase matching. The largest d is a size, without its sign.", "If spin–orbit coupling, which this response leaves out, makes the real gap narrower than r²SCAN's is without it, the electrons' response is probably larger, and if it closes or inverts the gap these values don't hold.", "The tests that give the known error had no compound of Bi.", "The remaining notes are on the crystal's structure and ground state.", "Without spin–orbit coupling, the gap in r²SCAN+rVV10 of a compound of Pb, Bi or Po can be far wider than the real one, as it is in PbTe and Bi₂Te₃.", "With spin–orbit coupling a gap in r²SCAN+rVV10 is usually too narrow, so it needn't be nearer the real one than the gap without."], "structure": {"cell": {"a": 4.822, "b": 18.128, "c": 7.845}, "sites": [["Sr", "4a", 0, 0.0262, 0], ["Sr", "4a", 0, 0.1993, 0.3149], ["Mg", "4a", 0, 0.4051, 0.1557], ["Bi", "4a", 0, 0.173, 0.7501], ["Sb", "4a", 0, 0.4371, 0.7875]], "relaxed_in": "r²SCAN+rVV10", "starting_structure": "a calculated one from the Open Quantum Materials Database"}, "values": {"powder_d_pm_per_V": 19.5, "largest_d_with_pump_and_harmonic_polarised_alike_pm_per_V": 33.0, "light_polarised_for_that_d": "at θ = 43° from z and φ = 90° from x", "d_pm_per_V": {"d33": -25.7, "d32": -22.5, "d31": 7.94}, "refractive_indices_for_light_polarised": {"along a": 3.075, "along b": 3.017, "along c": 3.002}, "miller_ratio_pm_per_V": 0.036}, "ground_state": {"method": "r²SCAN+rVV10", "program": "dft", "energy_above_hull_meV_per_atom": 0, "magnetic_order": "none"}, "notes_on_the_results": {"notes": ["Miller's ratio is the powder's d over the cube of the mean linear susceptibility. The run bounds its own numerical error at 0.41 pm/V in an entry of d."]}, "run_times": {"this_property": ["r²SCAN DFPT Raman tensors and χ⁽²⁾ with their ground state (10 atoms, 75 k-points, 600-point k-mesh for the density and further k-points of its own for the field's response): 23 min on 16 vCPUs (Intel Xeon)."]}}